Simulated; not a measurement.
{"formula": "Ca(OH)2", "space_group": "P-3m1", "property": "the elastic constants, and the bulk, shear and Young's moduli, in a hybrid", "method": {"name": "small strains in a hybrid, starting from the crystal as relaxed in HSEsol", "program": "dft", "run_in": "HSEsol", "as_run": ["The DFT code strained the relaxed crystal in HSEsol. Its stresses are corrected for a coarse k-mesh by runs of r²SCAN."], "by_quantity": ["bulk modulus: HSEsol, Hill's mean"], "in_general": "The crystal is strained slightly along each independent direction, in the hybrid that relaxed it and its own magnetic order. Each cell's atoms are relaxed on a coarse k-mesh, and r²SCAN's change of stress on a fine one corrects for that, except in a magnetic or correlated insulator, or where a strain nearly closes r²SCAN's gap. The moduli are Hill's means at 0 K. The DFT code relaxes the crystal and each strained cell's atoms, and gives the stresses. Our own scripts combine them and fit the constants."}, "notes": ["The DFT code strained the relaxed crystal in HSEsol. Its stresses are corrected for a coarse k-mesh by runs of r²SCAN."], "caution": "Some of these results are doubtful; see the notes after them.", "values": {"bulk_modulus_in_GPa": 37, "shear_modulus_in_GPa": 22, "Young's_modulus_in_GPa": 55}, "structure": {"cell": {"a": 3.554, "c": 4.801}, "sites": [["Ca", "1a", 0, 0, 0], ["O", "2d", "1/3", "2/3", 0.2365], ["H", "2d", "1/3", "2/3", 0.4367]], "relaxed_in": "HSEsol", "starting_structure": "a measured one from the Crystallography Open Database"}, "notes_on_the_results": {"notes": ["Elastic constants in GPa (atoms relaxed under strains of about 1%, x along a and y in the plane of a and b): C₁₁ = 111, C₁₂ = 35.6, C₁₃ = 10.4, C₃₃ = 45.0, C₄₄ = 10.7, C₁₄ = 0.9.", "A polycrystal, by Hill's mean: bulk modulus 37.4 GPa, shear modulus 21.9 GPa, Young's modulus 54.9 GPa, Poisson's ratio 0.26. The crystal is so anisotropic that the mean is only a rough guide, since Reuss's and Voigt's bounds put the shear modulus between 17.9 and 25.9 GPa.", "Held at the hybrid's lattice and not its own, and with its atoms relaxed, r²SCAN gives a bulk modulus of 43.7 GPa and a shear modulus of 24.5 GPa."]}, "run_times": {"this_calculation": ["r²SCAN relaxation in a fixed cell for the elastic constants, 5 runs (5 atoms, 384 k-points): from 6 s (5 steps) to 19 s (6 steps) on 4 vCPUs, summing to 69 s.", "HSEsol relaxation in a fixed cell for the elastic constants, 4 runs (5 atoms, 72 k-points, 3 steps): 10 to 34 s each on 16 vCPUs, summing to 1.8 min.", "r²SCAN single point for the elastic constants, 8 runs (5 atoms): from 1 s (72 k-points) to 2 s (384 k-points) on 4 vCPUs (AMD EPYC), summing to 12 s.", "Together these used 34 vCPU-minutes."]}}